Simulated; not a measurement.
{"formula": "Sr2AgF6", "space_group": "Cmce", "property": "relaxed structure and formation energy", "method": {"name": "r²SCAN", "program": "dft", "known_error": "On oxides and halides in our tests, it missed measured formation enthalpies by 0.07 eV per atom and volumes by 1% on average. Its competing phases and elements may have used any of our builds. Put on one zero, their energies agreed within 0.13 meV per atom in nine of ten, but about one magnetic run in fifty ended in another state."}, "notes": ["A learned potential took the relaxation's first steps, and DFT finished it. No distortion of lower symmetry was looked for, except any that an order of spins or orbitals brings, so the crystal may be unstable against one.", "The hull is built from a list of measured and predicted phases of these elements, in the same method. Most of those were relaxed by a learned potential and then loosely by DFT, which in a few left the potential's cell as it was.", "In our tests the cohesive energies of 22 transition metals missed by 0.4 eV per atom on average, and a compound carries its elements' errors in proportion.", "A label such as F1 counts that element's sites, in the structure's order.", "The formation energy is relative to fcc Ag, fcc Sr (ferromagnetic in r²SCAN, unlike the real metal; the moments lower that metal by about 8 meV per Sr atom) and F₂ molecules.", "Our list of phases has no other structure of this formula, so none was compared.", "r²SCAN can choose the wrong magnetic order, or give one to a crystal that really has none."], "caution": "Some of these results are doubtful; see the notes after them.", "structure": {"cell": {"a": 16.994, "b": 5.766, "c": 5.763}, "sites": [["Ag", "4a", 0, 0, 0], ["Sr", "8d", 0.3349, 0, 0], ["F", "8e", 0.25, 0.2439, 0.25], ["F", "16g", 0.0849, 0.1859, 0.8136]], "relaxed_in": "r²SCAN", "before_relaxation": {"source": "a guess, made by putting other elements into another crystal's structure, and relaxing or resizing it with learned potentials", "space_group": "Cmce", "cell": {"a": 16.86, "b": 5.794, "c": 5.789}, "sites": [["Ag", "4a", 0, 0, 0], ["Sr", "8d", 0.3349, 0, 0], ["F", "8e", 0.25, 0.2452, 0.25], ["F", "16g", 0.0846, 0.1878, 0.812]]}}, "values": {"formation_energy_eV_per_atom": -3.277, "energy_above_hull_meV_per_atom": 3, "cohesive_energy_eV_per_atom": 4.58, "band_gap_eV": 1.39, "gap_is_direct": false, "least_direct_gap_eV": 2.06, "density_g_per_cm3": 4.67, "volume_Å3_per_atom": 15.68, "magnetic_order": "ferromagnetic", "kind_of_order_is_decided_in_this_method": false, "net_moment_μB_per_formula_unit": 1.0, "dimensions_of_bonding": 3, "is_polar": false, "nearest_neighbours_Å": {"Ag–F": 2.09, "Sr–F": 2.48}, "neighbours": {"Ag": "4 F at 2.09 Å [AgF₄ square]", "Sr": "8 F at 2.48 to 2.52 Å [distorted SrF₈ cube]", "F1": "4 Sr (2 at 2.48 and 2 at 2.52 Å)", "F2": "1 Ag at 2.09 Å and 2 Sr at 2.50 and 2.51 Å"}, "lowest_mixture_of_other_formulas": [{"formula": "SrAgF4", "space_group": "I4/mcm", "share_of_atoms": 0.667, "formation_energy_eV_per_atom": -2.799, "structure_is_by_analogy": true}, {"formula": "SrF2", "space_group": "Fm-3m", "share_of_atoms": 0.333, "formation_energy_eV_per_atom": -4.24, "structure_is_from": "the Materials Project"}], "energy_above_that_mixture_meV_per_atom": 3}, "notes_on_the_results": {"notes": ["The lowest orders that were compared lie within 1 meV per magnetic atom of each other, so in this method the crystal would order only below about 10 K, if at all, unless other pairs of spins couple more strongly.", "Through its 4 F, Ag shares corners with 8 Sr. Through its 8 F, Sr shares edges with 8 Sr, and corners with 4 Ag.", "The relaxed crystal is itself among the listed phases, one built by analogy with a form of Sr₂CuF₆.", "The magnetic order is undecided, since the lowest states are too close to rank with confidence.", "The band gap runs from the top of the valence bands at Γ in the majority spin to the bottom of the conduction bands at a point near k = (0, 0.47, 0.4) in the other. The least direct gap within one spin lies at the zone-boundary point k = (1, 0, 0). Here k is in the reciprocal axes of the conventional cell.", "Without a U, the gap in r²SCAN of a compound with moments on an open d shell can be several times too narrow."]}, "run_times": {"relaxation_and_ground_state": ["The learned potential PET-MAD, first guess at the structure, which DFT may not use (18 atoms): 13 s on 4 vCPUs (AMD EPYC).", "r²SCAN single point, 9 runs: from 8 s (18 atoms, 36 k-points, light settings) to 53 s (36 atoms, 16 k-points, spin-polarised, light settings) on 4 vCPUs (AMD EPYC), summing to 3.4 min.", "r²SCAN single point, 4 runs (spin-polarised): from 13 s (36 atoms, 18 k-points, light settings) to 27 s (36 atoms, 80 k-points) on 16 vCPUs (AMD EPYC), summing to 69 s.", "r²SCAN relaxation (18 atoms, 36 k-points, spin-polarised, 5 steps): 10 s on 16 vCPUs (AMD EPYC).", "r²SCAN single point with band energies, 2 runs (18 atoms, 160 k-points, spin-polarised): 18 s (bands at 18 k-points) and 35 s (bands at 64 k-points) on 16 vCPUs.", "Together these used 49 vCPU-minutes."]}}